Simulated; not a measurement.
{"title": "A matched pair for the selective deposition of HfO₂: HfCl₄, with butanal as the inhibitor, on Mo(110) and on SiO₂", "precursor": "HfCl₄ [hafnium tetrachloride]", "inhibitor": "butanal", "co-reactant": "H₂O [water]", "series": ["Selective deposition: HfCl₄ [hafnium tetrachloride], after butanal, on two surfaces. The first is each member in turn, and the second is amorphous SiO₂ with 4.1 OH per nm²", "Selective deposition: each precursor, after butanal, on two surfaces. The first is bare Mo(110), and the second is amorphous SiO₂ with 4.1 OH per nm²", "Selective deposition: HfCl₄ [hafnium tetrachloride], after each inhibitor, on two surfaces. The first is bare Mo(110), and the second is amorphous SiO₂ with 4.1 OH per nm²"], "method": "Plane-wave PAW DFT, on periodic slabs. Learned potentials quenched any glass and proposed the poses and paths, and r²SCAN+rVV10 refined the lowest, so it gives the structures, bond lengths and charges. The other functionals' energies are single points on those structures, with hybrids only where the slab has a gap. A lower pose or path may exist, and only a few sorts of first reaction were searched. On a layer those were up to three sorts at what is left of the surface, and one attack on the inhibitor.", "known_errors": "Such calculations failed our test of whether they predict a measured selectivity. A kinetic rule, which we fixed beforehand, turned their energies into a call of growth on one surface, on the other, or with no selectivity. It was right for 22 of 50 published cases (44%), where always saying “no selectivity” is right for 25. Of the 25 selective cases it got 6 and had 3 backwards, and it called 9 of the other 25 selective. Where all the functionals agreed it was right for 19 of 38. On 24 further cases it got 11, as does that same guess. This tests the slabs, the energies and that rule together, and says nothing of any one energy's accuracy. The simpler comparisons of rates that are given here weren't tested themselves, and neither they nor the methods' agreement should be read as a forecast of whether or where a film grows. Each surface is one small, ideal patch, which is taken to stay as it is. A rate is that of the most reactive site that was found, however scarce, so a face with few such sites can seem as reactive as one with many. Steps, grain boundaries, dirt, later reactions, the precursor's decomposition in the gas and the growth of nuclei are left out, so a ratio of first steps' rates isn't a film's selectivity. This method's transition states missed our check against measurements: r²SCAN+rVV10 put 18 of 19, mostly of small molecules on silicon and metals, lower against the gas than experiments do, and was off by 0.38 eV on average (76% of their mean size, or 3.7 decades in a rate at 250 °C), and rev-vdW-DF2 by 0.30 eV (59%). A second check judged r²SCAN+rVV10's mean errors by pass marks that we fixed beforehand. Its measurements are mostly of small molecules, and its desorptions mostly of weakly bound ones, near 200 K. The 55 free-energy barriers to desorption from metals were 22% off, mostly too high, which passes, but is no better than guessing one value for all (rev-vdW-DF2 was 30% off, mostly too low, and misses). Without Au and Ag r²SCAN+rVV10's error is 32%, which would miss. The 31 on bare oxides and graphite were 18% off, which passes (rev-vdW-DF2 was 29% off, and misses). The 20 prefactors of desorption were 1.5 decades off, mostly too high, which only just passes, but is no better than guessing one value for all. The 16 free-energy barriers to a first reaction on metals were 26% off, mostly too low, which misses (rev-vdW-DF2 was 26% off, mostly too low, and misses). The 14 free-energy barriers to a layer's decomposition on metals were 51% off, mostly too high, which misses, and is no better than guessing one value for all (rev-vdW-DF2 was 50% off, and misses). The worst was four times too high, in a perfect layer that left its fragments no free site, and 3 more layers gave no value. The 10 chances that a precursor reacts at a collision were 4.2 decades off, too high in 8, which misses, and is no better than guessing one value for all (rev-vdW-DF2 was 4.0 decades off, too high in 8, and misses). About half of those references are our estimates from the dose that saturates a face, whereas the calculation is for its best site. The 12 chances that H₂ or CH₄ reacts at a collision with a metal were 1.6 decades off, too high in 12, which passes (rev-vdW-DF2 was 1.0 decades off, too high in 10, and passes). The 43 full layers' densities were 27% off, which misses. On metals the outcome was right for 42 of 43 molecules that react on heating, and 18 of 27 that leave whole, which misses. Another 5 of its slowest cases hadn't ended. No rate was checked for a precursor of Mo, Ru or Hf, on a native oxide, or for any precursor on a layer. The SiO₂ slab isn't in its lowest form. The values here count from the slab as it was prepared, unless they say otherwise.", "definitions": "Energies are electronic ones, in eV, with no zero-point term. A binding energy, a top and a reaction energy count from the surface and the molecule apart, and are negative where they lie lower. A reaction's top is its highest saddle, or what stands in for one, and its products may lie higher still. Its barrier is that top above the whole molecule's bound state, as it's given. No barrier was searched between that state and the gas or a path's start, so the desorption barrier is taken as the binding's size. A reaction's values are those of the site where its path was followed, and its product may lie lower at another. A table of the fastest reaction's rates takes each method's own fastest at each temperature. But on a layer each reaction's way in from the gas was followed too, and gives the top where it's the harder step. A layer's loss counts from the intact layer, with any co-reactant apart. It's that of one of the better-held molecules, so a weaker one may go sooner, and the last ones later. A method that has no value for it is given r²SCAN+rVV10's in the fates. Those and the uptakes are a freshly dosed layer's, before any co-reactant. A star marks what is bound to the surface, and ·H a molecule or ligand that has taken up a hydrogen.", "rates": {"about": "Rates are by transition-state theory, from each named method's energies on r²SCAN+rVV10's structures, with a value for each temperature. The spread is the range of the methods' logarithms. rev-vdW-DF2 and optB88-vdW are close kin, so their agreement shows little. Gases are ideal, with their translation, rigid rotation, symmetry number and spin. Calculated vibrations are r²SCAN+rVV10's harmonic ones, of the whole molecule and of the surface's light atoms that it engages. A small imaginary one counts as real, and any under 50 cm⁻¹ is raised to that. Vibrations from the clean face are r²SCAN+rVV10's harmonic ones for the same sort of state without the inhibitor, so they leave out any entropy that crowding takes. Estimated vibrations come from a rule of ours, which turns a gas's rigid motions into soft vibrations and is fitted to calculated ones, so their prefactors are only typical ones. On 919 calculated states, most of them outside that fit, it misses the free energy's thermal part by 12% on average (about 13-fold in a rate at 280 °C), and by far more with bulky ligands, so it's shifted to match a like calculated state where there is one. Every site is taken to cover 0.2 nm², to match the calculated one, to ignore its neighbours and to trap each molecule that strikes it while it's empty. Desorption follows from that by detailed balance. “At once” marks a constant over kT/h, about 10¹³ s⁻¹, where this theory fails and no spread is given. A reaction's rate is how fast an unreacted site is converted for good, if that were its only reaction. A product can fall back until its by-product leaves, or until a further step uses it up, which is assumed to take a second. Only the time that a site spends unreacted is counted, so a rate can exceed that step's. A layer's group that leaves as a molecule counts as lost only once it's in the gas. An H atom that splits off an arriving molecule on a metal is assumed not to return. The rate includes the wait for a molecule, so it can't exceed the collisions, and methods that all reach that limit may still differ on the barrier. Tunnelling, other conformers and a weakly bound molecule's free gliding are left out, so the spread isn't the whole error. These are single steps on an ideal face, and not rates of growth.", "celsius": [150, 250, 350], "pressures_Pa": {"precursor": 10, "inhibitor": 100, "co-reactant": 100}}, "surfaces": {"Mo(110)": {"is": "bare Mo(110)", "work_function_eV": {"r²SCAN+rVV10": 4.74}}, "SiO₂": {"is": "amorphous SiO₂ with 4.1 OH per nm²", "note": "This is one patch of 1.5 nm² of one glass, whose sites differ from each other and from other patches'. It has strained small rings, and hollows about 5 Å deep.", "slab's_band_edges_from_the_vacuum_eV": {"r²SCAN+rVV10": {"highest_filled": -8.15, "lowest_empty": -1.93}, "HSE06-D3(BJ)": {"highest_filled": -9.09, "lowest_empty": -1.75}}}}, "precursor_on_the_clean_surfaces": {"Mo(110)": {"cell": "1.12 nm², 64 atoms before the gas, 3×3 k-points and 510 eV", "whole_molecule": {"held_by": "4 bonds between its Hf and the face's Mo and 6 bonds between its Cl and the face's Mo", "shortest_distances_Å": {"its Hf to the face's Mo": 2.73, "its Cl to the face's Mo": 2.55}, "its_most_stretched_bond": "Hf–Cl, by 17%", "bader_charge_of_the_bound_molecule_e": -1.01, "binding_energy_eV": {"r²SCAN+rVV10": -3.23, "rev-vdW-DF2": -2.88, "optB88-vdW": -2.82, "spread": "0.41 eV (13%)"}, "vibrations": "calculated", "desorption": {"log10_prefactor_per_second_at_250_C": 17.1, "log10_rate_constant_per_second": {"r²SCAN+rVV10": [-20.1, -13.0, -8.2], "rev-vdW-DF2": [-15.9, -9.6, -5.3], "optB88-vdW": [-15.2, -9.0, -4.9], "spread": [4.9, 4.0, 3.3]}}}, "fastest_reaction_by_r²SCAN+rVV10_at_250_C": {"equation": "HfCl₄ → HfCl₃* + Cl*", "doubts": ["Some of these results are doubtful; see the notes after them."], "sort": "scission of its Hf–Cl bond", "lengths_at_its_top_Å": {"Hf–Cl, parting": 3.17}, "bader_charge_of_the_gas's_atoms_at_its_end_e": -1.1, "reaction_energy_eV": {"r²SCAN+rVV10": -3.18, "rev-vdW-DF2": -2.85, "optB88-vdW": -2.76, "spread": "0.42 eV (13%)"}, "vibrations": "calculated and estimated", "log10_prefactor_per_second_at_250_C": 13.1, "notes_on_the_results": {"doubts": ["By r²SCAN+rVV10 at 250 °C its product mostly falls back, so its rate rests on the assumed further step, and would be higher if that is quicker, as when its parts move apart on the metal or one of them desorbs.", "Its product is only a shoulder just past the saddle, and no settled form of it was found.", "Its top has no imaginary vibration among the atoms that were moved, so it's very flat, or needs more of the face to move."]}}}, "SiO₂": {"cell": "1.45 nm², 101 atoms before the gas, 1×1 k-points and 540 eV", "whole_molecule": {"held_by": "2 bonds between its Hf and the face's O and 2 hydrogen bonds between its Cl and the face's H", "shortest_distances_Å": {"its Hf to the face's O": 2.32, "its Cl to the face's H": 2.36}, "its_most_stretched_bond": "Hf–Cl, by 6%", "bader_charge_of_the_bound_molecule_e": -0.04, "binding_energy_eV": {"r²SCAN+rVV10": -1.32, "rev-vdW-DF2": -1.03, "optB88-vdW": -1.28, "HSE06-D3(BJ)": -1.36, "ωB97M-V": -1.44, "spread": "0.41 eV (31%)"}, "vibrations": "calculated", "desorption": {"log10_prefactor_per_second_at_250_C": 17.4, "log10_rate_constant_per_second": {"r²SCAN+rVV10": [3.0, 5.7, 7.6], "rev-vdW-DF2": [6.4, 8.5, 9.9], "optB88-vdW": [3.5, 6.2, 8.0], "HSE06-D3(BJ)": [2.5, 5.4, 7.3], "ωB97M-V": [1.6, 4.6, 6.7], "spread": [4.8, 3.9, 3.2]}}}, "fastest_reaction_by_r²SCAN+rVV10_at_250_C": {"equation": "O–H* + HfCl₄ → O–HfCl₃* + HCl", "sort": "exchange of its Cl with the face's O–H", "lengths_at_its_top_Å": {"O–H, parting": 1.39, "H–Cl, forming": 1.43, "Hf–O, forming": 2.1}, "reaction_energy_with_the_by_product_in_the_gas_eV": {"r²SCAN+rVV10": -0.56, "rev-vdW-DF2": -0.43, "optB88-vdW": -0.59, "HSE06-D3(BJ)": -0.66, "ωB97M-V": -0.67, "spread": "0.24 eV (43%)"}, "desorption_barrier_of_the_by_product_eV": {"r²SCAN+rVV10": 0.5, "rev-vdW-DF2": 0.4, "optB88-vdW": 0.49, "HSE06-D3(BJ)": 0.43, "ωB97M-V": 0.49, "spread": "0.10 eV (20%)"}, "vibrations": "calculated", "log10_prefactor_per_second_at_250_C": 12.5}}}, "inhibitor_on_the_clean_surfaces": {"Mo(110)": {"cell": "1.12 nm², 64 atoms before the gas, 3×3 k-points and 540 eV", "whole_molecule": {"held_by": "2 bonds between its O and the face's Mo and 4 bonds between its C and the face's Mo", "shortest_distances_Å": {"its O to the face's Mo": 2.08, "its C to the face's Mo": 2.26}, "its_most_stretched_bond": "C–O, by 18%", "bader_charge_of_the_bound_molecule_e": -1.02, "binding_energy_eV": {"r²SCAN+rVV10": -2.6, "rev-vdW-DF2": -2.31, "optB88-vdW": -2.25, "spread": "0.35 eV (13%)"}, "vibrations": "calculated", "desorption": {"log10_prefactor_per_second_at_250_C": 18.7, "log10_rate_constant_per_second": {"r²SCAN+rVV10": [-12.1, -6.2, -2.2], "rev-vdW-DF2": [-8.6, -3.4, 0.1], "optB88-vdW": [-8.0, -2.9, 0.6], "spread": [4.1, 3.3, 2.8]}}}, "fastest_reaction_by_r²SCAN+rVV10_at_250_C": {"equation": "butanal → C₄H₇O* + H*, by C–H scission", "doubts": ["Some of these results are doubtful; see the notes after them."], "sort": "scission of one of its C–H bonds", "lengths_at_its_top_Å": {"C–H, parting": 1.58}, "bader_charge_of_the_gas's_atoms_at_its_end_e": -1.55, "vibrations": "calculated", "log10_prefactor_per_second_at_250_C": 13.1, "notes_on_the_results": {"doubts": ["By r²SCAN+rVV10 at 250 °C its H could return within a second, so its rate holds only if that H is carried off."]}}}, "SiO₂": {"cell": "1.45 nm², 101 atoms before the gas, 1×1 k-points and 540 eV", "whole_molecule": {"held_by": "2 hydrogen bonds between its O and the face's H", "shortest_distances_Å": {"its O to the face's H": 1.8}, "bader_charge_of_the_bound_molecule_e": 0.05, "binding_energy_eV": {"r²SCAN+rVV10": -1.19, "rev-vdW-DF2": -1.14, "optB88-vdW": -1.36, "HSE06-D3(BJ)": -1.23, "ωB97M-V": -1.19, "spread": "0.22 eV (18%)"}, "vibrations": "calculated", "desorption": {"log10_prefactor_per_second_at_250_C": 18.0, "log10_rate_constant_per_second": {"r²SCAN+rVV10": [5.1, 7.6, 9.2], "rev-vdW-DF2": [5.7, 8.1, 9.6], "optB88-vdW": [3.0, 5.9, 7.8], "HSE06-D3(BJ)": [4.6, 7.2, 8.9], "ωB97M-V": [5.1, 7.6, 9.2], "spread": [2.7, 2.2, 1.8]}}}, "fastest_reaction_by_r²SCAN+rVV10_at_250_C": {"equation": "O–H* + butanal → O–(butanal·H)*", "doubts": ["Some of these results are doubtful; see the notes after them."], "sort": "addition of the face's O–H across its C=O bond", "lengths_at_its_top_Å": {"O–H, parting": 1.63, "H–O, forming": 1.02, "C–O, forming": 2.07}, "bader_charge_of_the_gas's_atoms_at_its_end_e": -0.03, "vibrations": "calculated", "log10_prefactor_per_second_at_250_C": 12.4, "notes_on_the_results": {"doubts": ["By r²SCAN+rVV10 at 250 °C its product mostly falls back, so its rate rests on the assumed further step, and would be higher if that is quicker."]}}, "other_reactions": [{"equation": "butanal → C₄H₈O*, with new covalent bonds"}]}}, "inhibitor_layers": {"Mo(110)": {"form": "a layer of C₄H₇O from butanal, held by O–Mo and C–Mo bonds (butanal → C₄H₇O* + ½ H₂)", "molecules_in_the_cell": 9, "molecules_per_nm2": 5.9, "height_Å": 5.9, "bonds_to_the_face": {"C–Mo": {"for_each_molecule": 2.0, "mean_Å": 2.39}, "O–Mo": {"for_each_molecule": 2.4, "mean_Å": 2.19}}, "share_of_the_face_hidden_from_above": 1.0, "widest_opening_from_above_Å": 0.3, "widest_opening_with_one_missing_Å": 0.4, "energy_of_adding_the_first_eV": {"r²SCAN+rVV10": -2.38, "rev-vdW-DF2": -2.19, "optB88-vdW": -2.13, "spread": "0.25 eV (11%)"}, "loss_by_H₂O": {"equation": "C₄H₇O* + H₂O → butanal + OH*", "doubts": ["Some of these results are doubtful; see the notes after them."], "reaction_energy_with_the_by_product_in_the_gas_eV": {"r²SCAN+rVV10": 0.09, "rev-vdW-DF2": 0.05, "optB88-vdW": 0.19, "spread": "0.14 eV"}, "the_same_with_the_product_settled_to_a_lower_form_which_the_rates_do_not_use_eV": {"r²SCAN+rVV10": -0.05, "rev-vdW-DF2": -0.02, "optB88-vdW": 0.12, "spread": "0.17 eV"}, "vibrations": "calculated", "log10_rate_per_molecule_per_second": {"r²SCAN+rVV10": [-2.7, -1.9, -1.3], "rev-vdW-DF2": [-4.0, -2.9, -2.2], "optB88-vdW": [-4.1, -3.0, -2.3], "spread": [1.4, 1.1, 1.0]}, "notes_on_the_results": {"doubts": ["A stretch of its way has no located saddle, and a higher one may lie there.", "The layer is crowded, in that its weakest molecule gains 1.8 eV less than a lone one in r²SCAN+rVV10. Any one molecule's loss can relieve that, so a fast loss may only thin the layer."]}}}, "SiO₂": {"no_layer": "No layer was built, since by r²SCAN+rVV10 the whole molecule leaves within a second even at 100 °C, and no reaction that was found would leave a lasting product within an hour at 1 kPa and up to 400 °C."}}, "precursor_on_a_full_layer": {"Mo(110)": {"cell": "1.54 nm², with 196 atoms in the slab and its layer, 2×2 k-points and a cutoff of 540 eV", "whole_molecule": {"held_by": "no bond or hydrogen bond, going by distances", "shortest_distances_Å": {"its Hf to an inhibitor's H": 3.07}, "height_of_its_Hf_above_the_undisturbed_layer's_highest_heavy_atom_Å": 1.6, "bader_charge_of_the_bound_molecule_e": 0.0, "binding_energy_eV": {"r²SCAN+rVV10": -0.51, "rev-vdW-DF2": -0.42, "optB88-vdW": -0.6, "spread": "0.18 eV (35%)"}, "vibrations": "estimated", "desorption": {"log10_prefactor_per_second_at_250_C": 16.5, "log10_rate_constant_per_second": {"r²SCAN+rVV10": [11.8, "at once"], "rev-vdW-DF2": [12.8, "at once", "at once"], "optB88-vdW": [10.6, 11.7, 12.5]}}}, "other_reactions": [{"equation": "[C₄H₇O]* + HfCl₄ → Cl* + [C₄H₇O]HfCl₃*, where the inhibitor's group is in square brackets", "doubts": ["Some of these results are doubtful; see the notes after them."], "notes_on_the_results": {"doubts": ["At 250 °C its product mostly falls back.", "Its saddle wasn't followed down to the reactants and the products."]}}]}}, "precursor_on_a_layer_with_one_molecule_missing": {"Mo(110)": {"cell": "1.54 nm², with 184 atoms in the slab and its layer, 2×2 k-points and a cutoff of 540 eV", "not_searched": ["The products of scission of its Hf–Cl bond didn't keep their bonds as DFT relaxed them."], "whole_molecule": {"held_by": "no bond or hydrogen bond, going by distances", "shortest_distances_Å": {"its Hf to an inhibitor's H": 2.87}, "height_of_its_Hf_above_the_undisturbed_layer's_highest_heavy_atom_Å": 1.5, "bader_charge_of_the_bound_molecule_e": 0.0, "binding_energy_eV": {"r²SCAN+rVV10": -0.44, "rev-vdW-DF2": -0.36, "optB88-vdW": -0.55, "spread": "0.19 eV (43%)"}, "vibrations": "estimated", "desorption": {"log10_rate_constant_per_second": {"r²SCAN+rVV10": [12.5, "at once", "at once"], "rev-vdW-DF2": ["at once", "at once", "at once"], "optB88-vdW": [11.2, 12.2, 12.9]}}}, "fastest_reaction_by_r²SCAN+rVV10_at_250_C": {"equation": "[C₄H₇O]* + HfCl₄ → Cl* + [C₄H₇O]HfCl₃*, where the inhibitor's group is in square brackets", "doubts": ["Some of these results are doubtful; see the notes after them."], "sort": "an attack at the O that anchors the inhibitor, with a ligand going to the face's Mo", "lengths_at_its_top_Å": {"Hf–Cl, parting": 2.59, "Hf–O, forming": 2.93}, "vibrations": "estimated", "log10_prefactor_per_second_at_250_C": 12.5, "notes_on_the_results": {"doubts": ["By r²SCAN+rVV10 at 250 °C its product mostly falls back, so its rate rests on the assumed further step, and would be higher if that is quicker.", "Its saddle wasn't followed down to the reactants and the products.", "Other bonds changed too, or an inhibitor was pushed up, and the energies include that."]}}}}, "comparison": {"about": "These are calculated steps on ideal slabs, and no forecast of whether or where a film grows, even where the methods agree. A rule that we built on such steps called 22 of 50 published cases of selective deposition rightly (44%), where always saying “no selectivity” gets 25. What follows comes from the same states as the rates above. The precursor's uptake is how often an empty site gains it for at least a second. Where the bound molecule stays that long, every collision is assumed to count, less any that a calculated saddle before that state turns back. Otherwise it's the collisions times the chance of its likeliest reaction that leaves its central atom there. It has a range where a product can fall back or carry that atom off, or where the whole molecule, if it ignored its neighbours, would fill most sites but leaves within a second, as the further step that uses that state up takes a second or no time. Where r²SCAN+rVV10 has a by-product leave within that second, its calculated exit is the further step, and gives no range. By our own criterion the inhibitor stays where a lone molecule takes the layer's form within 100 s at 100 Pa, and then can't return to the gas within a second. A form that loses an H to a metal, or an acidic one to a bare metallic nitride's N or a metal's adsorbed O (whose hop to the metal is assumed), stays instead unless it's over 0.2 eV uphill in free energy, with that H adsorbed or gone as H₂ at 0.1 Pa, and always where we lack the H's energy. The layer is then taken to be complete, unless heat removes one of its molecules, or takes one over the top of a scission on a metal (other than a β hydrogen's), within a second, which may only thin it, and the precursor then has no rate. Nor has it where a form that wouldn't last crosses such a top, or loses one of two fragments other than H, sooner than it returns to the gas. Otherwise, where no form stays the surface is taken to be clean, though a few molecules may still break there, and where only another form does, whose layer wasn't calculated, the precursor has no rate. A layer is full by our own cut-off on what a further molecule gains, and a missing molecule's site is as it was before the inhibitor came. Further bonds, cross-links and reactions of a molecule's leftover ligands are left out, and only a few sorts of loss were searched. A form that has given off a by-product is assumed not to return, though on a hydroxylated oxide it might, by taking a neighbouring OH's proton.", "the_inhibitor's_fate": {"Mo(110)": {"note": "These leave out its decomposition, which has no calculated rate.", "r²SCAN+rVV10": ["stays unless it decomposes", "stays unless it decomposes", "stays but may not fill its layer"], "rev-vdW-DF2": ["stays but may not fill its layer", "stays but may not fill its layer", "stays but may not fill its layer"], "optB88-vdW": ["stays unless it decomposes", "stays but may not fill its layer", "stays but may not fill its layer"]}, "SiO₂": {"r²SCAN+rVV10": ["reacts too slowly to stay", "reacts too slowly to stay", "reacts too slowly to stay"], "rev-vdW-DF2": ["reacts too slowly to stay", "reacts too slowly to stay", "reacts too slowly to stay"], "optB88-vdW": ["reacts too slowly to stay", "reacts too slowly to stay", "reacts too slowly to stay"], "HSE06-D3(BJ)": ["reacts too slowly to stay", "reacts too slowly to stay", "reacts too slowly to stay"], "ωB97M-V": ["reacts too slowly to stay", "reacts too slowly to stay", "reacts too slowly to stay"]}}, "log10_of_the_precursor's_uptake_on_Mo(110)_over_that_on_SiO₂": {"without the inhibitor": {"r²SCAN+rVV10": [0.0, 0.0, 0.0], "rev-vdW-DF2": [0.1, 0.4, 1.0], "optB88-vdW": [0.0, 0.0, 0.1], "spread": [0.1, 0.4, 1.0]}}, "at_250_C": {"the inhibitor": "By r²SCAN+rVV10, on Mo(110) the inhibitor stays unless it decomposes, and on SiO₂ it reacts too slowly to stay. On Mo(110) H₂O removes a better-held molecule of the layer in very roughly 10^2 s (C₄H₇O* + H₂O → butanal + OH*, +0.1 eV), which may only thin it, as it's crowded. What that leaves can differ from the calculated gap. On Mo(110) no rate is given for the layer's loss by heat.", "without the inhibitor": "By r²SCAN+rVV10, on Mo(110) the precursor binds by 3.2 eV and stays, and is assumed to be taken up at every collision, which is an upper limit, as any barrier on its way in is left out. On SiO₂ the precursor is taken up by reacting (O–H* + HfCl₄ → O–HfCl₃* + HCl), at about 10^4 s⁻¹. Its calculated uptake is within tenfold on the two by all 3 methods. It's over 1 s⁻¹ on both by all 3 methods."}}}